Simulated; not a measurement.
{"formula": "Co2FeF6", "space_group": "P4_2/mnm", "property": "band gap", "method": {"name": "HSE06, without phonons or spin–orbit coupling", "program": "dft", "known_error": "In our tests on 44 magnetic insulators of 3d metals, HSE06 missed the measured gap, mostly an edge of absorption, by 0.7 eV on average, and was usually too wide."}, "notes": ["Excitations within a partly filled d shell can absorb light far below this gap.", "The remaining notes are on the crystal's structure and ground state.", "r²SCAN+U can choose the wrong magnetic order, or give one to a crystal that really has none."], "values": {"band_gap_eV": 3.54, "gap_type": "direct", "valence_top_at": "A", "conduction_bottom_at": "A", "least_direct_gap_eV": 3.54, "sizes_of_the_largest_moments_within_atomic_spheres_μB": {"Fe": 3.47, "Co": 2.64}}, "structure": {"cell": {"a": 4.693, "c": 9.689}, "sites": [["Co", "4e", 0, 0, 0.3332], ["Fe", "2a", 0, 0, 0], ["F", "4f", 0.3043, 0.3043, 0], ["F", "8j", 0.3024, 0.3024, 0.3305]], "relaxed_in": "r²SCAN+U (U = 2.3 eV on Co and 2.5 eV on Fe)", "starting_structure": "a guess, made by putting other elements into another crystal's structure, and relaxing or resizing it with learned potentials"}, "ground_state": {"method": "r²SCAN+U", "program": "dft", "energy_above_hull_meV_per_atom": 2, "band_gap_eV": 2.63, "magnetic_order": "antiferromagnetic"}, "notes_on_the_results": {"notes": ["The valence bands are as high at M, to within 0.01 eV."]}, "run_times": {"this_property": ["HSE06 single point with band energies (18 atoms, 75 k-points, bands at 5 k-points, spin-polarised): 59 s on 16 vCPUs (AMD EPYC)."]}}